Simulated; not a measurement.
{"formula": "Na2Y2B2TeO10", "space_group": "P2_1/c", "property": "infrared spectrum", "method": {"name": "r²SCAN, from the harmonic vibrations at Γ and the Born charges", "program": "dft", "known_error": "In our tests of r²SCAN on 200 measured infrared and Raman lines of 41 crystals, half of the frequencies were within 1.6% and nine in ten within 7%, soft ones worst, but no intensity was compared with a measurement."}, "notes": ["By symmetry, the optical modes are 24Ag + 24Bg, seen in Raman spectra alone; and 26Au + 25Bu, seen in infrared spectra alone.", "Only a few kinds of bond are examined in naming a mode's motion, so it may also stretch others.", "The lines are at their harmonic, transverse frequencies. Stability away from Γ wasn't calculated. Intensities are areas, averaged over directions and for a mole of the formula as it's written. A relative one has the largest as 100, and is null where symmetry forbids the line. Brackets give the direction of the field that is absorbed. Only the main shares of the kinetic energy are given.", "The values leave out spin–orbit coupling.", "The remaining notes are on the crystal's structure and ground state.", "The gap in r²SCAN is typically 20 to 30% too narrow, by our tests."], "values": {"infrared_active_lines": 51, "strongest_line_cm-1": 1377, "its_intensity_km_per_mol": 2839, "total_intensity_km_per_mol": 13022, "highest_polar_longitudinal_frequency_cm-1": 1463, "lines": [{"frequency_cm-1": 72, "symmetry": "Au (∥ b)", "relative_intensity": 0, "raman_active": false, "kinetic_energy": "Na 48%, Te 25%, O 18%"}, {"frequency_cm-1": 82, "symmetry": "Au (∥ b)", "relative_intensity": 0, "raman_active": false, "kinetic_energy": "Y 33%, O 26%, Te 24%"}, {"frequency_cm-1": 89, "symmetry": "Bu (⊥ b)", "relative_intensity": 3, "raman_active": false, "kinetic_energy": "Na 53%, O 23%"}, {"frequency_cm-1": 113, "symmetry": "Au (∥ b)", "relative_intensity": 0, "raman_active": false, "kinetic_energy": "O 37%, Te 31%, Y 21%", "motion": "shifts B₂TeO₁₀ groups"}, {"frequency_cm-1": 113, "symmetry": "Ag", "relative_intensity": null, "raman_active": true, "kinetic_energy": "O 60%, Y 32%"}, {"frequency_cm-1": 127, "symmetry": "Bg", "relative_intensity": null, "raman_active": true, "kinetic_energy": "O 39%, Y 33%, Na 24%"}, {"frequency_cm-1": 128, "symmetry": "Ag", "relative_intensity": null, "raman_active": true, "kinetic_energy": "Y 53%, Na 29%, O 18%"}, {"frequency_cm-1": 128, "symmetry": "Bu (⊥ b)", "relative_intensity": 0, "raman_active": false, "kinetic_energy": "Y 44%, O 22%, Na 17%"}, {"frequency_cm-1": 136, "symmetry": "Bg", "relative_intensity": null, "raman_active": true, "kinetic_energy": "Na 77%, O 20%"}, {"frequency_cm-1": 140, "symmetry": "Ag", "relative_intensity": null, "raman_active": true, "kinetic_energy": "Na 53%, Y 28%, O 17%"}, {"frequency_cm-1": 142, "symmetry": "Au (∥ b)", "relative_intensity": 0, "raman_active": false, "kinetic_energy": "Na 59%, Y 22%"}, {"frequency_cm-1": 143, "symmetry": "Bu (⊥ b)", "relative_intensity": 0, "raman_active": false, "kinetic_energy": "Na 37%, Te 23%, Y 20%"}, {"frequency_cm-1": 144, "symmetry": "Ag", "relative_intensity": null, "raman_active": true, "kinetic_energy": "Na 61%, O 30%"}, {"frequency_cm-1": 145, "symmetry": "Bg", "relative_intensity": null, "raman_active": true, "kinetic_energy": "O 45%, Na 45%"}, {"frequency_cm-1": 152, "symmetry": "Ag", "relative_intensity": null, "raman_active": true, "kinetic_energy": "Na 57%, O 29%"}, {"frequency_cm-1": 162, "symmetry": "Bu (⊥ b)", "relative_intensity": 6, "raman_active": false, "kinetic_energy": "Na 83%"}, {"frequency_cm-1": 164, "symmetry": "Au (∥ b)", "relative_intensity": 3, "raman_active": false, "kinetic_energy": "Na 63%, O 19%"}, {"frequency_cm-1": 166, "symmetry": "Bg", "relative_intensity": null, "raman_active": true, "kinetic_energy": "Na 73%, O 18%"}, {"frequency_cm-1": 166, "symmetry": "Au (∥ b)", "relative_intensity": 0, "raman_active": false, "kinetic_energy": "Na 45%, O 25%, Te 23%"}, {"frequency_cm-1": 170, "symmetry": "Bg", "relative_intensity": null, "raman_active": true, "kinetic_energy": "O 43%, Y 37%"}, {"frequency_cm-1": 177, "symmetry": "Bu (⊥ b)", "relative_intensity": 1, "raman_active": false, "kinetic_energy": "O 37%, Y 28%, Te 26%"}, {"frequency_cm-1": 183, "symmetry": "Bu (⊥ b)", "relative_intensity": 1, "raman_active": false, "kinetic_energy": "Na 39%, O 24%, Te 20%"}, {"frequency_cm-1": 195, "symmetry": "Ag", "relative_intensity": null, "raman_active": true, "kinetic_energy": "Y 56%, O 29%"}, {"frequency_cm-1": 198, "symmetry": "Au (∥ b)", "relative_intensity": 5, "raman_active": false, "kinetic_energy": "Y 37%, O 36%, Na 20%"}, {"frequency_cm-1": 201, "symmetry": "Ag", "relative_intensity": null, "raman_active": true, "kinetic_energy": "Y 42%, O 30%, Na 23%"}, {"frequency_cm-1": 212, "symmetry": "Bg", "relative_intensity": null, "raman_active": true, "kinetic_energy": "Y 48%, O 25%, Na 23%"}, {"frequency_cm-1": 215, "symmetry": "Bu (⊥ b)", "relative_intensity": 17, "raman_active": false, "kinetic_energy": "Y 50%, O 23%, Te 20%"}, {"frequency_cm-1": 219, "symmetry": "Bg", "relative_intensity": null, "raman_active": true, "kinetic_energy": "Y 66%, O 28%"}, {"frequency_cm-1": 227, "symmetry": "Ag", "relative_intensity": null, "raman_active": true, "kinetic_energy": "Y 40%, Na 31%, O 26%"}, {"frequency_cm-1": 230, "symmetry": "Bg", "relative_intensity": null, "raman_active": true, "kinetic_energy": "Y 71%, O 22%"}, {"frequency_cm-1": 230, "symmetry": "Au (∥ b)", "relative_intensity": 0, "raman_active": false, "kinetic_energy": "Y 60%, O 34%"}, {"frequency_cm-1": 246, "symmetry": "Bu (⊥ b)", "relative_intensity": 0, "raman_active": false, "kinetic_energy": "O 46%, Na 30%"}, {"frequency_cm-1": 247, "symmetry": "Au (∥ b)", "relative_intensity": 8, "raman_active": false, "kinetic_energy": "O 42%, Te 22%, Na 16%", "motion": "bends B₂TeO₁₀ groups"}, {"frequency_cm-1": 248, "symmetry": "Ag", "relative_intensity": null, "raman_active": true, "kinetic_energy": "O 74%, Na 17%", "motion": "bends B₂TeO₁₀ groups"}, {"frequency_cm-1": 260, "symmetry": "Bg", "relative_intensity": null, "raman_active": true, "kinetic_energy": "O 76%, Na 18%", "motion": "bends B₂TeO₁₀ groups"}, {"frequency_cm-1": 265, "symmetry": "Bu (⊥ b)", "relative_intensity": 7, "raman_active": false, "kinetic_energy": "O 66%, Te 23%", "motion": "bends B₂TeO₁₀ groups"}, {"frequency_cm-1": 269, "symmetry": "Au (∥ b)", "relative_intensity": 6, "raman_active": false, "kinetic_energy": "O 78%", "motion": "bends B₂TeO₁₀ groups"}, {"frequency_cm-1": 273, "symmetry": "Bu (⊥ b)", "relative_intensity": 0, "raman_active": false, "kinetic_energy": "O 80%", "motion": "bends B₂TeO₁₀ groups"}, {"frequency_cm-1": 276, "symmetry": "Ag", "relative_intensity": null, "raman_active": true, "kinetic_energy": "O 90%", "motion": "bends B₂TeO₁₀ groups"}, {"frequency_cm-1": 282, "symmetry": "Bg", "relative_intensity": null, "raman_active": true, "kinetic_energy": "O 87%", "motion": "stretches Y–O"}, {"frequency_cm-1": 285, "symmetry": "Au (∥ b)", "relative_intensity": 1, "raman_active": false, "kinetic_energy": "O 73%", "motion": "bends B₂TeO₁₀ groups"}, {"frequency_cm-1": 293, "symmetry": "Au (∥ b)", "relative_intensity": 2, "raman_active": false, "kinetic_energy": "O 60%", "motion": "bends B₂TeO₁₀ groups"}, {"frequency_cm-1": 298, "symmetry": "Ag", "relative_intensity": null, "raman_active": true, "kinetic_energy": "O 93%"}, {"frequency_cm-1": 307, "symmetry": "Bu (⊥ b)", "relative_intensity": 9, "raman_active": false, "kinetic_energy": "O 68%, Y 19%", "motion": "bends B₂TeO₁₀ groups"}, {"frequency_cm-1": 307, "symmetry": "Bg", "relative_intensity": null, "raman_active": true, "kinetic_energy": "O 92%", "motion": "bends B₂TeO₁₀ groups"}, {"frequency_cm-1": 311, "symmetry": "Bg", "relative_intensity": null, "raman_active": true, "kinetic_energy": "O 93%", "motion": "bends B₂TeO₁₀ groups"}, {"frequency_cm-1": 312, "symmetry": "Au (∥ b)", "relative_intensity": 7, "raman_active": false, "kinetic_energy": "O 86%", "motion": "bends B₂TeO₁₀ groups"}, {"frequency_cm-1": 318, "symmetry": "Bu (⊥ b)", "relative_intensity": 5, "raman_active": false, "kinetic_energy": "O 87%", "motion": "bends B₂TeO₁₀ groups"}, {"frequency_cm-1": 321, "symmetry": "Ag", "relative_intensity": null, "raman_active": true, "kinetic_energy": "O 94%", "motion": "bends B₂TeO₁₀ groups"}, {"frequency_cm-1": 342, "symmetry": "Ag", "relative_intensity": null, "raman_active": true, "kinetic_energy": "O 85%", "motion": "stretches Y–O"}, {"frequency_cm-1": 357, "symmetry": "Bg", "relative_intensity": null, "raman_active": true, "kinetic_energy": "O 88%", "motion": "bends B₂TeO₁₀ groups"}, {"frequency_cm-1": 369, "symmetry": "Bu (⊥ b)", "relative_intensity": 7, "raman_active": false, "kinetic_energy": "O 80%", "motion": "bends B₂TeO₁₀ groups"}, {"frequency_cm-1": 377, "symmetry": "Au (∥ b)", "relative_intensity": 2, "raman_active": false, "kinetic_energy": "O 83%", "motion": "bends B₂TeO₁₀ groups"}, {"frequency_cm-1": 382, "symmetry": "Ag", "relative_intensity": null, "raman_active": true, "kinetic_energy": "O 74%", "motion": "stretches Y–O"}, {"frequency_cm-1": 384, "symmetry": "Bg", "relative_intensity": null, "raman_active": true, "kinetic_energy": "O 80%", "motion": "bends B₂TeO₁₀ groups"}, {"frequency_cm-1": 386, "symmetry": "Au (∥ b)", "relative_intensity": 15, "raman_active": false, "kinetic_energy": "O 70%, Te 16%", "motion": "bends B₂TeO₁₀ groups"}, {"frequency_cm-1": 397, "symmetry": "Bg", "relative_intensity": null, "raman_active": true, "kinetic_energy": "O 90%", "motion": "bends B₂TeO₁₀ groups"}, {"frequency_cm-1": 399, "symmetry": "Bu (⊥ b)", "relative_intensity": 2, "raman_active": false, "kinetic_energy": "O 93%", "motion": "bends B₂TeO₁₀ groups"}, {"frequency_cm-1": 400, "symmetry": "Au (∥ b)", "relative_intensity": 0, "raman_active": false, "kinetic_energy": "O 73%, Te 21%", "motion": "bends B₂TeO₁₀ groups"}, {"frequency_cm-1": 402, "symmetry": "Ag", "relative_intensity": null, "raman_active": true, "kinetic_energy": "O 94%", "motion": "bends B₂TeO₁₀ groups"}, {"frequency_cm-1": 406, "symmetry": "Bu (⊥ b)", "relative_intensity": 33, "raman_active": false, "kinetic_energy": "O 66%, Te 24%", "motion": "bends B₂TeO₁₀ groups"}, {"frequency_cm-1": 408, "symmetry": "Au (∥ b)", "relative_intensity": 0, "raman_active": false, "kinetic_energy": "O 87%", "motion": "bends B₂TeO₁₀ groups"}, {"frequency_cm-1": 412, "symmetry": "Bu (⊥ b)", "relative_intensity": 21, "raman_active": false, "kinetic_energy": "O 85%", "motion": "bends B₂TeO₁₀ groups"}, {"frequency_cm-1": 473, "symmetry": "Bu (⊥ b)", "relative_intensity": 2, "raman_active": false, "kinetic_energy": "O 82%", "motion": "bends B₂TeO₁₀ groups"}, {"frequency_cm-1": 475, "symmetry": "Au (∥ b)", "relative_intensity": 12, "raman_active": false, "kinetic_energy": "O 82%", "motion": "bends B₂TeO₁₀ groups"}, {"frequency_cm-1": 475, "symmetry": "Ag", "relative_intensity": null, "raman_active": true, "kinetic_energy": "O 99%", "motion": "bends B₂TeO₁₀ groups"}, {"frequency_cm-1": 512, "symmetry": "Bg", "relative_intensity": null, "raman_active": true, "kinetic_energy": "O 95%", "motion": "bends B₂TeO₁₀ groups"}, {"frequency_cm-1": 589, "symmetry": "Ag", "relative_intensity": null, "raman_active": true, "kinetic_energy": "O 99%", "motion": "stretches Te–O antisymmetrically"}, {"frequency_cm-1": 608, "symmetry": "Bg", "relative_intensity": null, "raman_active": true, "kinetic_energy": "O 90%", "motion": "bends B₂TeO₁₀ groups"}, {"frequency_cm-1": 611, "symmetry": "Bu (⊥ b)", "relative_intensity": 4, "raman_active": false, "kinetic_energy": "O 86%", "motion": "bends B₂TeO₁₀ groups"}, {"frequency_cm-1": 611, "symmetry": "Au (∥ b)", "relative_intensity": 0, "raman_active": false, "kinetic_energy": "O 88%", "motion": "bends B₂TeO₁₀ groups"}, {"frequency_cm-1": 612, "symmetry": "Ag", "relative_intensity": null, "raman_active": true, "kinetic_energy": "O 91%", "motion": "bends B₂TeO₁₀ groups"}, {"frequency_cm-1": 634, "symmetry": "Bu (⊥ b)", "relative_intensity": 32, "raman_active": false, "kinetic_energy": "O 89%", "motion": "stretches Te–O antisymmetrically"}, {"frequency_cm-1": 638, "symmetry": "Bg", "relative_intensity": null, "raman_active": true, "kinetic_energy": "O 98%", "motion": "stretches Te–O antisymmetrically"}, {"frequency_cm-1": 643, "symmetry": "Ag", "relative_intensity": null, "raman_active": true, "kinetic_energy": "O 91%", "motion": "stretches Te–O symmetrically"}, {"frequency_cm-1": 643, "symmetry": "Bu (⊥ b)", "relative_intensity": 3, "raman_active": false, "kinetic_energy": "O 85%", "motion": "stretches Te–O antisymmetrically"}, {"frequency_cm-1": 648, "symmetry": "Bg", "relative_intensity": null, "raman_active": true, "kinetic_energy": "O 93%", "motion": "stretches Te–O"}, {"frequency_cm-1": 649, "symmetry": "Au (∥ b)", "relative_intensity": 0, "raman_active": false, "kinetic_energy": "O 84%"}, {"frequency_cm-1": 666, "symmetry": "Au (∥ b)", "relative_intensity": 4, "raman_active": false, "kinetic_energy": "O 87%", "motion": "stretches Te–O antisymmetrically"}, {"frequency_cm-1": 689, "symmetry": "Au (∥ b)", "relative_intensity": 16, "raman_active": false, "kinetic_energy": "O 91%", "motion": "stretches Te–O antisymmetrically"}, {"frequency_cm-1": 703, "symmetry": "Bg", "relative_intensity": null, "raman_active": true, "kinetic_energy": "O 96%", "motion": "stretches Te–O symmetrically"}, {"frequency_cm-1": 712, "symmetry": "Bu (⊥ b)", "relative_intensity": 3, "raman_active": false, "kinetic_energy": "B 49%, O 48%", "motion": "bends B₂TeO₁₀ groups"}, {"frequency_cm-1": 717, "symmetry": "Au (∥ b)", "relative_intensity": 6, "raman_active": false, "kinetic_energy": "B 71%, O 28%", "motion": "bends B₂TeO₁₀ groups"}, {"frequency_cm-1": 717, "symmetry": "Ag", "relative_intensity": null, "raman_active": true, "kinetic_energy": "O 96%", "motion": "stretches Te–O symmetrically"}, {"frequency_cm-1": 746, "symmetry": "Ag", "relative_intensity": null, "raman_active": true, "kinetic_energy": "B 73%, O 27%", "motion": "bends B₂TeO₁₀ groups"}, {"frequency_cm-1": 748, "symmetry": "Bg", "relative_intensity": null, "raman_active": true, "kinetic_energy": "B 74%, O 26%", "motion": "bends B₂TeO₁₀ groups"}, {"frequency_cm-1": 758, "symmetry": "Bu (⊥ b)", "relative_intensity": 10, "raman_active": false, "kinetic_energy": "O 69%, B 22%", "motion": "stretches Te–O antisymmetrically"}, {"frequency_cm-1": 940, "symmetry": "Au (∥ b)", "relative_intensity": 2, "raman_active": false, "kinetic_energy": "O 94%", "motion": "stretches B–O"}, {"frequency_cm-1": 941, "symmetry": "Bu (⊥ b)", "relative_intensity": 6, "raman_active": false, "kinetic_energy": "O 94%", "motion": "stretches B–O"}, {"frequency_cm-1": 954, "symmetry": "Bg", "relative_intensity": null, "raman_active": true, "kinetic_energy": "O 96%", "motion": "stretches B–O"}, {"frequency_cm-1": 955, "symmetry": "Ag", "relative_intensity": null, "raman_active": true, "kinetic_energy": "O 95%", "motion": "stretches B–O"}, {"frequency_cm-1": 1178, "symmetry": "Bu (⊥ b)", "relative_intensity": 70, "raman_active": false, "kinetic_energy": "B 68%, O 31%", "motion": "stretches B–O"}, {"frequency_cm-1": 1182, "symmetry": "Au (∥ b)", "relative_intensity": 2, "raman_active": false, "kinetic_energy": "B 68%, O 31%", "motion": "stretches B–O"}, {"frequency_cm-1": 1195, "symmetry": "Ag", "relative_intensity": null, "raman_active": true, "kinetic_energy": "B 66%, O 34%", "motion": "stretches B–O"}, {"frequency_cm-1": 1215, "symmetry": "Bg", "relative_intensity": null, "raman_active": true, "kinetic_energy": "B 67%, O 33%", "motion": "stretches B–O"}, {"frequency_cm-1": 1352, "symmetry": "Bg", "relative_intensity": null, "raman_active": true, "kinetic_energy": "B 73%, O 27%", "motion": "stretches B–O antisymmetrically"}, {"frequency_cm-1": 1353, "symmetry": "Ag", "relative_intensity": null, "raman_active": true, "kinetic_energy": "B 73%, O 27%", "motion": "stretches B–O antisymmetrically"}, {"frequency_cm-1": 1362, "symmetry": "Au (∥ b)", "relative_intensity": 21, "raman_active": false, "kinetic_energy": "B 74%, O 26%", "motion": "stretches B–O antisymmetrically"}, {"frequency_cm-1": 1377, "symmetry": "Bu (⊥ b)", "relative_intensity": 100, "raman_active": false, "kinetic_energy": "B 74%, O 26%", "motion": "stretches B–O antisymmetrically"}]}, "structure": {"cell": {"a": 6.29, "b": 9.968, "c": 6.743, "beta": 104.03}, "sites": [["Na", "4e", 0.4122, 0.1098, 0.8331], ["Y", "4e", 0.1262, 0.6667, 0.0229], ["B", "4e", 0.3373, 0.1, 0.3708], ["Te", "2a", 0, 0, 0], ["O", "4e", 0.0086, 0.1492, 0.8237], ["O", "4e", 0.1595, 0.6156, 0.3639], ["O", "4e", 0.2013, 0.0609, 0.4907], ["O", "4e", 0.2914, 0.0592, 0.1635], ["O", "4e", 0.4824, 0.6751, 0.0589]], "relaxed_in": "r²SCAN", "starting_structure": "a measured one from the Crystallography Open Database"}, "ground_state": {"method": "r²SCAN", "program": "dft", "energy_above_hull_meV_per_atom": 0, "magnetic_order": "none"}, "notes_on_the_results": {"notes": ["The Born charges, as means over directions and each element's atoms, are 1.13 for Na, 3.77 for Y, 2.24 for B, 4.94 for Te and −1.92 for O. A line's dipole needn't follow from the mean Born charges, since their principal values run from 0.72 to 3.33 for B and from −3.45 to −1.03 for O."]}, "run_times": {"this_property": ["r²SCAN DFPT Γ-point phonons, permittivity and Born charges with their ground state (34 atoms, 24 k-points, further k-points of its own for the field's response): 76 s on 16 vCPUs (AMD EPYC)."]}}